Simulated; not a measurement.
{"formula": "SrRh5Sb3", "space_group": "Cmcm", "property": "optical response and colour of a metal", "method": {"name": "r²SCAN", "program": "dft", "known_error": "In our tests on 21 metals, its reflectance near 633 nm missed the measured one by 4 percentage points in the median, but by 19 to 28 in copper, TiN and AuAl₂, and in an earlier test by 38 in VN."}, "notes": ["The spectrum is that of independent particles, without local fields or spin–orbit coupling. The free electrons' damping isn't calculated, but taken as 0.1 eV. The transitions between bands are smeared by 0.1 eV, and their lifetimes, which would smooth peaks and dips, are left out.", "A reflectance is a flat surface's at normal incidence, and the colour is that of its mirror reflection in daylight. They and ε are means over polarisations. The film is free-standing and has that mean ε, and the sunlight is AM1.5G. The sphere is far smaller than the wavelength, and a value for a range is a mean over photon energy.", "The lowest plasmon is taken as the first energy at which ε₁ rises through zero with an ε₂ under 2, or under 5 if that zero is sharp. The strongest peak of energy loss can lie far higher. Over 8 eV ε₁ often grazes zero, so the plasmon can be many eV wide, and another zero could have counted. Its energy hasn't been tested against measurement."], "structure": {"cell": {"a": 4.17, "b": 13.33, "c": 12.991}, "sites": [["Sr", "4c", 0, 0.1843, 0.25], ["Rh", "4a", 0, 0, 0], ["Rh", "8f", 0, 0.1925, 0.5693], ["Rh", "8f", 0, 0.4458, 0.1385], ["Sb", "4c", 0, 0.9064, 0.25], ["Sb", "8f", 0, 0.3795, 0.5465]], "relaxed_in": "r²SCAN", "starting_structure": "a calculated one from the Alexandria database"}, "values": {"unscreened_plasma_energy_of_free_electrons_eV": 2.2, "least_unscreened_plasma_energy_over_polarisations_eV": 1.67, "polarisation_of_plasmon_and_onset": "along a", "lowest_plasmon_eV": 14.39, "interband_onset_eV": null, "reflectance_percent": {"450 nm": 53, "550 nm": 53, "633 nm": 58, "650 nm": 59}, "permittivity_at_633_nm": {"ε1": -4.2, "ε2": 20}, "interband_ε2": {"0.5 eV": 68, "0.75 eV": 41, "1 eV": 33, "1.25 eV": 28, "1.5 eV": 27, "2 eV": 19, "3 eV": 9.9, "5 eV": 6.0}, "plasmonic_quality_−ε1/ε2_at_633_nm": 0.2, "colour_CIELAB": {"L*": 78, "a*": 4, "b*": 2, "C*": 4}, "sunlight_absorbed_by_an_opaque_piece_percent": 44, "daylight_through_a_10_nm_film_percent": 28, "width_of_hyperbolic_range_eV": 0.0, "absorption_of_a_small_sphere_in_water_um2_per_um3": {"400 to 700 nm": 19, "700 to 1350 nm": 4.8}, "mean_interband_ε2_from_800_to_2500_nm": 37}, "ground_state": {"method": "r²SCAN", "program": "dft", "energy_above_hull_meV_per_atom": 31, "magnetic_order": "none"}, "notes_on_the_results": {"notes": ["The free electrons' plasma energy is 2.20 eV (2.5 along a, 1.7 along b and 2.3 along c). The plasmon is given for light polarised along a, where the crystal conducts best. That polarisation's ε₁ first rises through zero at 0.77 eV, but with an ε₂ of 30 that is too damped to count as a plasmon. The lowest zero that is sharp, or has little loss, is the plasmon at 14.39 eV.", "For light polarised along a, the ε₂ of the transitions between bands is already over 1 at 0.3 eV, the lowest energy that is looked at, so no onset is given. A clear window, in which it stays under 1 just above the plasmon, is looked for only where the plasmon lies under 5 eV.", "At 633 nm, depending on the polarisation, it reflects 57% along a, 63% along b and 55% along c, a contrast of 8 points.", "The absorption of a small sphere of it in water has no strong, clear peak between 0.5 and 5 eV, but rises to 56 μm² per μm³ by 5 eV. The sphere's plasmon needs ε₁ near −3.5 and a small ε₂.", "From 1.08 eV to 1.89 eV, ε₁ is negative for one polarisation and positive for another, and that is the widest of several such stretches. But to count as hyperbolic it has to be larger in size than ε₂ in both, and no such range is 0.05 eV wide. Within that stretch it comes nearest at 1.74 eV, where ε is −0.75 + 26i along a, −6.5 + 26i along b and 6.1 + 24i along c."]}, "run_times": {"this_property": ["r²SCAN single point with independent-particle optics (18 atoms, 192 k-points, 306 bands, k·p interpolation between the k-points): 3.5 min on 16 vCPUs (Intel Xeon)."]}}